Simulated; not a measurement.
{"formula": "Li2In2GeSe6", "space_group": "Cc", "property": "relaxed structure and formation energy", "method": {"name": "r²SCAN+rVV10", "program": "dft", "known_error": "On compounds with a large volume per atom in our tests, it missed measured formation enthalpies by 0.06 eV per atom and volumes by 1.7% on average. Its competing phases and elements may have used any of our builds. Put on one zero, their energies agreed within 0.13 meV per atom in nine of ten, but about one magnetic run in fifty ended in another state."}, "notes": ["The hull is built from a list of measured and predicted phases of these elements, in the same method. Most of those were relaxed by a learned potential and then loosely by DFT, which in a few left the potential's cell as it was.", "A label such as Li1 counts that element's sites, in the structure's order.", "The formation energy is relative to bcc Li, fcc In, diamond Ge and trigonal Se.", "Our list of phases has no other structure of this formula, so none was compared.", "The gap in r²SCAN+rVV10 is typically 20 to 30% too narrow, by our tests."], "structure": {"cell": {"a": 12.762, "b": 7.449, "c": 12.694, "beta": 110.04}, "sites": [["Li", "4a", 0, 0.1005, 0], ["Li", "4a", 0.211, 0.2947, 0.6676], ["In", "4a", 0.0234, 0.4068, 0.3142], ["In", "4a", 0.3458, 0.0702, 0.0102], ["Ge", "4a", 0.275, 0.2336, 0.2517], ["Se", "4a", 0.0182, 0.2549, 0.4971], ["Se", "4a", 0.1965, 0.2623, 0.0577], ["Se", "4a", 0.2031, 0.9775, 0.3061], ["Se", "4a", 0.2299, 0.4859, 0.3371], ["Se", "4a", 0.3972, 0.2301, 0.6235], ["Se", "4a", 0.4684, 0.2491, 0.3031]], "relaxed_in": "r²SCAN+rVV10", "before_relaxation": {"source": "a measured one from the Crystallography Open Database", "space_group": "Cc", "cell": {"a": 12.723, "b": 7.453, "c": 12.67, "beta": 109.83}, "sites": [["Li", "4a", 0, 0.099, 0], ["Li", "4a", 0.2073, 0.306, 0.6514], ["In", "4a", 0.0189, 0.4084, 0.3067], ["In", "4a", 0.3421, 0.0711, 0.0029], ["Ge", "4a", 0.2721, 0.2323, 0.2472], ["Se", "4a", 0.0131, 0.2558, 0.4877], ["Se", "4a", 0.1963, 0.264, 0.0536], ["Se", "4a", 0.1995, 0.9772, 0.3009], ["Se", "4a", 0.2247, 0.4853, 0.3295], ["Se", "4a", 0.3947, 0.2253, 0.6164], ["Se", "4a", 0.4654, 0.248, 0.299]]}}, "values": {"formation_energy_eV_per_atom": -0.823, "energy_above_hull_meV_per_atom": 5, "cohesive_energy_eV_per_atom": 3.44, "band_gap_eV": 1.63, "gap_is_direct": true, "least_direct_gap_eV": 1.63, "density_g_per_cm3": 4.63, "volume_Å3_per_atom": 25.77, "magnetic_order": "none", "dimensions_of_bonding": 3, "is_polar": true, "nearest_neighbours_Å": {"Ge–Se": 2.32, "In–Se": 2.6, "Li–Se": 2.64}, "neighbours": {"Li1 and Li2": "4 Se at 2.64 to 2.71 Å [LiSe₄, with angles of 84 to 123°]", "In1 and In2": "4 Se at 2.60 to 2.64 Å [InSe₄, with angles of 89 to 118°]", "Ge": "4 Se (1 at 2.32, 2 at 2.33 and 1 at 2.34 Å) [GeSe₄ tetrahedron, angles 104 to 116°]", "Se1 and Se5": "2 In at 2.60 to 2.62 Å and 2 Li at 2.66 to 2.68 Å", "Se2, Se3, Se4 and Se6": "1 Ge at 2.32 to 2.34 Å, 1 In at 2.61 to 2.64 Å and 1 Li at 2.64 to 2.71 Å"}, "shortest_distances_of_other_pairs_Å": {"Li–Ge": 3.67, "In–Ge": 3.69, "In–In": 3.9}, "lowest_mixture_of_other_formulas": [{"formula": "LiInSe2", "space_group": "I-42d", "share_of_atoms": 0.727, "formation_energy_eV_per_atom": -1.027, "structure_is_from": "the Materials Project"}, {"formula": "GeSe2", "space_group": "I-42d", "share_of_atoms": 0.273, "formation_energy_eV_per_atom": -0.301, "structure_is_from": "the Materials Project"}], "energy_above_that_mixture_meV_per_atom": 5}, "measured": ["Measured at an unlisted temperature: a = 12.723 Å, b = 7.453 Å, c = 12.670 Å and β = 109.83° (Yin et al., Inorganic Chemistry, 2012; COD 4329226). The relaxed volume is 0.3% larger. In the measured cell, the relaxed fractional coordinates put every atom within 0.15 Å of its measured place.", "The measured optical gap is 2.3 eV, at an unstated temperature, taken here to be of the form with space group Cc (quoted by Zhou et al., Inorganic Chemistry Frontiers, 2022).", "Measured: band gap 2.3 eV.", "Measured: density 4.642 g/cm³ (monoclinic, X-ray density).", "Measured: volume 25.68 Å³/atom (296 K, diffraction)."], "notes_on_the_results": {"notes": ["DFT reaches this structure both by itself and after a learned potential has taken the relaxation's first steps. No distortion of lower symmetry was looked for, except any that an order of spins or orbitals brings, so the crystal may be unstable against one.", "Through its 4 Se, each Li shares corners with 2 Li (Li–Se–Li 99 to 133°), 6 In and 2 Ge. Through its 4 Se, each In shares corners with 6 Li, 2 In (In–Se–In 97 to 98°) and 2 Ge. Through its 4 Se, Ge shares corners with 4 Li and 4 In.", "The relaxed crystal is itself among the listed phases, one from the Materials Project, and the Materials Project or the COD lists a sample in its space group.", "No moments survive from a start with parallel spins.", "The band gap is direct, at Γ."]}, "run_times": {"relaxation_and_ground_state": ["The learned potential PET-MAD, first guess at the structure, which DFT may not use (22 atoms): 12 s on 4 vCPUs (AMD EPYC).", "r²SCAN+rVV10 single point, 3 runs (22 atoms): from 12 s to 21 s (both of those: 18 k-points, spin-polarised) on 16 vCPUs, summing to 48 s.", "r²SCAN+rVV10 relaxation, 2 runs (22 atoms): 11 s (15 k-points, 5 steps) and 14 s (18 k-points, 6 steps) on 16 vCPUs (AMD EPYC).", "r²SCAN+rVV10 single point with band energies, 3 runs (22 atoms, 18 k-points): from 7 s (bands at 5 k-points) to 32 s (bands at 54 k-points) on 16 vCPUs, summing to 56 s.", "Together these used 35 vCPU-minutes."]}}